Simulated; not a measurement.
{"material": "amorphous SiO₂/largely crystalline HfO₂ with an oxide layer of 50% Nb and 50% Ta", "family": "dipole layers between amorphous silica and largely crystalline hafnia", "design": {"dopant": "Nb", "codopant": "Ta", "share": 50}, "added_cations_1e14_per_cm2": {"Nb": 3.63, "Ta": 3.63}, "method": "Learned potentials made this structure. NEP89 quenched the two films, and PET-MAD relaxed them, and then, with every mass set to 25 u, melted the middle of the stack at 5000 K, held it at 3200 K for 4.5 ps, cooled it to 1400 K in 9 ps and then to 100 K, and relaxed it. r²SCAN at 500 eV (PAW, Γ point, dipole correction) then relaxed it for up to 12 steps, towards 0.12 eV/Å. Atoms tagged 0 stayed where the potentials put them, and those tagged 2 moved as one body. The undoped stacks' and crystalline oxides' values were calculated beforehand in the DFT code, with the same PAW files. A threshold shift is the vacuum step of a blank, which is the same stack with a layer of HfO₂, less this stack's.", "check_against_measurements": "This method missed its check: for six elements, differences between mean shifts were 0.32 V off, where 0.25 was allowed and predicting no change gives 0.44. That supports a large change's direction, and not its size. The other quantities are unchecked. No measured shift was compared for Nb.", "limits": "There is no silicon channel, gate metal or fixed charge, and the layer was put at the interface by hand. The potentials have no explicit long-range electrostatics. PET-MAD's energies favour large dipoles more than r²SCAN's do, so it probably exaggerates differences between layers. The slab's free faces can set its gap. The melt's height is fixed by an assumed volume for each oxide, which the added thickness mostly repeats.", "note": "This is one small glass. Its step scatters from glass to glass by 0.6 to 1.2 V, depending on the layer, so only the mean of many is a prediction. A state's shares are as the DFT code divides it among the atoms, and another division would give other shares.", "zero_of_the_shifts": "The blank only adds HfO₂ to HfO₂, which should shift nothing, yet its vacuum step lies 0.26 ± 0.05 V from that of the stack with no layer, for an unknown cause. So the zero of these shifts is unsure by about that much, and those from the blank were mostly more negative than the measured ones. This layer's mean shift is negative from the blank and positive from the stack with no layer, so the calculation doesn't show which way it moves a threshold.", "threshold_shift_of_all_cells_V": {"mean": -0.201, "standard_error": 0.067, "cells": 128, "mean_from_the_stack_with_no_layer": 0.063}, "r2SCAN": {"vacuum_step_hafnia_less_silica_eV": -1.873, "slab_gap_eV": 3.73, "highest_filled_state_shares": {"O": 0.95, "Si": 0.0, "Hf": 0.03, "Ta": 0.01, "Nb": 0.01}, "lowest_empty_state_shares": {"O": 0.34, "Si": 0.0, "Hf": 0.11, "Ta": 0.11, "Nb": 0.44}, "threshold_shift_V": 0.522, "largest_force_left_eV_per_angstrom": 0.087, "dopants": {"Nb": {"effective_coordination_number": 4.91, "oxygen_bond_angstrom": 1.931, "share_of_its_oxygens_on_Si": 0.28, "share_of_its_oxygens_on_Hf": 0.56}, "Ta": {"effective_coordination_number": 5.29, "oxygen_bond_angstrom": 1.957, "share_of_its_oxygens_on_Si": 0.09, "share_of_its_oxygens_on_Hf": 0.86}}, "Si_O_Si_bridges": 43, "oxygens_on_one_Si": 10, "O_O_bonds": 0}, "structure_from_the_learned_potentials": {"cell_angstrom": [10.5, 10.5, 30.0], "elements": "O O O O Si O O Si O Si O Si O O O O O Si Si O O Si Si Si O Si O O O Si O O O Si Si O O O Si O Si O O Si O Si O O Si O O O O O Si O O O O O O Si O Si Si O O O Si O O Si O O Hf O O O O O Hf O Hf Hf O O O Hf Hf O Hf Hf O O Hf Hf O O O O O O O O O Hf O O Hf Hf O O O O O O O Hf O O O Hf Hf Hf O Hf Hf O O O Hf O O O Hf O O O Hf O Hf O Hf O O O O O O Ta O O O Nb O Nb O Nb O Ta O Nb O O O O O Ta Ta O O O", "tags": "1110101011001110101010100111111101010000011100000000000110011100111100011122121222121121222221111111221212212122121121211121112222122112211121221111111111111111111111111111", "positions_angstrom": [[2.945, 5.858, 11.681], [7.644, 8.155, 9.884], [9.534, 1.831, 12.332], [5.884, 2.443, 5.684], [9.626, 0.743, 13.536], [0.564, 1.267, 5.599], [6.555, 0.634, 16.734], [8.22, 1.629, 8.484], [9.08, 6.069, 9.383], [4.117, 5.457, 10.591], [4.979, 0.571, 7.45], [3.121, 4.092, 7.867], [3.572, 7.883, 13.899], [0.852, 9.573, 10.158], [1.431, 8.056, 12.216], [8.508, 2.124, 5.445], [9.411, 8.765, 11.636], [9.2, 8.319, 6.062], [1.695, 8.54, 9.168], [8.0, 7.351, 5.455], [5.434, 0.612, 10.133], [5.835, 0.018, 8.703], [8.034, 7.981, 11.429], [1.862, 1.843, 8.962], [3.276, 1.653, 5.815], [4.488, 7.978, 9.103], [8.448, 1.768, 10.039], [3.364, 4.865, 9.273], [8.291, 6.403, 11.769], [1.585, 6.663, 11.377], [9.284, 3.945, 10.88], [1.524, 7.061, 9.805], [7.012, 6.582, 7.732], [9.361, 5.526, 10.886], [3.934, 6.487, 6.354], [3.243, 8.968, 9.424], [9.583, 1.3, 7.681], [5.411, 6.386, 5.66], [4.66, 1.943, 6.634], [0.157, 7.94, 5.412], [6.974, 6.236, 6.131], [0.398, 10.349, 12.945], [3.078, 1.655, 10.003], [9.704, 2.398, 10.835], [1.915, 0.639, 7.87], [9.534, 1.0, 6.078], [1.792, 3.168, 7.999], [2.84, 7.321, 5.495], [8.152, 7.243, 8.693], [7.395, 0.229, 8.296], [2.162, 9.77, 5.609], [4.149, 7.168, 7.796], [7.429, 4.682, 5.813], [3.195, 5.057, 6.579], [1.643, 8.293, 5.992], [3.559, 10.27, 11.942], [4.822, 6.897, 10.246], [9.048, 9.944, 5.81], [7.467, 2.858, 7.726], [7.189, 4.542, 12.966], [4.68, 2.012, 12.147], [5.851, 9.709, 17.043], [4.41, 3.12, 7.723], [1.981, 0.748, 6.224], [4.145, 1.0, 11.03], [0.572, 2.054, 10.009], [5.683, 8.936, 8.706], [3.969, 3.467, 20.876], [7.337, 3.072, 6.118], [9.196, 7.953, 7.664], [1.437, 8.235, 7.589], [0.43, 9.246, 11.738], [2.588, 10.482, 14.926], [0.445, 6.192, 20.483], [2.294, 0.703, 24.16], [0.541, 7.101, 24.584], [2.364, 5.676, 15.226], [2.297, 9.949, 22.576], [7.424, 8.584, 20.923], [5.795, 9.957, 22.572], [9.293, 0.704, 24.158], [5.794, 7.43, 22.773], [7.525, 7.471, 18.194], [5.794, 0.706, 24.156], [0.41, 5.121, 16.95], [1.026, 8.652, 17.041], [5.794, 2.18, 22.766], [0.852, 7.947, 18.869], [7.545, 8.543, 23.056], [7.545, 4.661, 24.529], [5.794, 5.956, 24.161], [0.546, 3.289, 23.058], [4.045, 4.66, 24.533], [7.647, 6.107, 16.664], [7.63, 1.903, 15.647], [9.108, 9.804, 20.464], [4.319, 9.396, 16.736], [2.16, 3.78, 18.837], [9.508, 1.557, 14.942], [0.598, 9.042, 20.796], [0.544, 4.659, 24.529], [9.295, 7.425, 22.763], [8.348, 10.234, 13.864], [7.547, 7.103, 24.583], [7.564, 4.116, 20.901], [7.545, 3.293, 23.055], [2.294, 7.422, 22.77], [6.074, 7.059, 14.292], [4.043, 8.541, 23.06], [9.444, 4.762, 20.424], [7.544, 9.911, 24.531], [0.543, 9.908, 24.527], [7.422, 0.586, 20.491], [2.294, 2.172, 22.768], [2.377, 9.327, 18.921], [3.997, 6.001, 20.656], [4.042, 7.102, 24.588], [5.779, 4.733, 17.249], [9.295, 2.175, 22.768], [3.59, 1.198, 17.722], [4.212, 8.946, 20.996], [2.486, 5.23, 17.092], [4.044, 3.292, 23.058], [4.193, 6.107, 14.695], [0.517, 3.544, 20.911], [2.235, 5.16, 20.462], [2.294, 5.952, 24.161], [5.794, 4.708, 22.574], [4.043, 1.852, 24.584], [4.045, 9.91, 24.533], [2.704, 10.241, 20.57], [7.543, 1.854, 24.581], [9.292, 9.952, 22.573], [6.215, 6.045, 18.886], [5.601, 4.82, 20.494], [9.295, 4.702, 22.572], [0.544, 1.85, 24.587], [9.205, 8.554, 18.844], [2.4, 10.146, 16.93], [4.591, 0.821, 20.091], [9.294, 5.955, 24.155], [10.011, 0.966, 19.856], [0.545, 8.538, 23.055], [2.296, 4.701, 22.577], [7.591, 3.406, 16.997], [4.41, 6.183, 16.716], [3.957, 3.745, 17.213], [5.191, 4.47, 11.227], [5.585, 3.443, 18.957], [3.817, 2.549, 18.918], [0.98, 1.248, 17.513], [6.002, 4.752, 15.215], [6.944, 8.614, 16.423], [5.516, 3.511, 12.959], [6.875, 8.594, 12.329], [0.576, 2.177, 19.016], [8.949, 4.601, 15.165], [7.188, 8.727, 14.23], [8.53, 7.412, 14.347], [3.767, 9.674, 13.756], [9.682, 3.533, 18.665], [7.572, 5.662, 14.395], [0.287, 5.765, 11.608], [5.53, 9.882, 14.29], [4.085, 4.324, 13.678], [6.458, 2.282, 14.188], [2.21, 1.587, 19.957], [9.134, 4.765, 17.13], [5.927, 10.005, 20.471], [6.16, 9.214, 18.655], [2.189, 6.452, 18.674], [8.886, 5.935, 18.753]]}, "structure_after_r2SCAN": {"cell_angstrom": [10.5, 10.5, 30.0], "elements": "O O O O Si O O Si O Si O Si O O O O O Si Si O O Si Si Si O Si O O O Si O O O Si Si O O O Si O Si O O Si O Si O O Si O O O O O Si O O O O O O Si O Si Si O O O Si O O Si O O Hf O O O O O Hf O Hf Hf O O O Hf Hf O Hf Hf O O Hf Hf O O O O O O O O O Hf O O Hf Hf O O O O O O O Hf O O O Hf Hf Hf O Hf Hf O O O Hf O O O Hf O O O Hf O Hf O Hf O O O O O O Ta O O O Nb O Nb O Nb O Ta O Nb O O O O O Ta Ta O O O", "tags": "1110101011001110101010100111111101010000011100000000000110011100111100011122121222121121222221111111221212212122121121211121112222122112211121221111111111111111111111111111", "positions_angstrom": [[2.978, 5.856, 11.681], [7.672, 8.164, 9.893], [9.593, 1.865, 12.313], [5.884, 2.443, 5.684], [9.759, 0.813, 13.527], [0.564, 1.267, 5.599], [6.788, 0.821, 16.712], [8.22, 1.629, 8.484], [9.087, 6.077, 9.387], [4.134, 5.462, 10.573], [4.979, 0.571, 7.45], [3.121, 4.092, 7.867], [3.73, 7.953, 13.861], [0.911, 9.597, 10.146], [1.477, 8.071, 12.217], [8.508, 2.124, 5.445], [9.482, 8.838, 11.618], [9.2, 8.319, 6.062], [1.728, 8.549, 9.157], [8.0, 7.351, 5.455], [5.448, 0.638, 10.126], [5.835, 0.018, 8.703], [8.108, 8.051, 11.428], [1.862, 1.843, 8.962], [3.276, 1.653, 5.815], [4.508, 7.977, 9.095], [8.453, 1.793, 10.039], [3.367, 4.864, 9.272], [8.377, 6.474, 11.802], [1.624, 6.677, 11.38], [9.29, 3.972, 10.882], [1.558, 7.074, 9.807], [7.012, 6.582, 7.732], [9.397, 5.553, 10.888], [3.934, 6.487, 6.354], [3.274, 8.976, 9.413], [9.583, 1.3, 7.681], [5.411, 6.386, 5.66], [4.66, 1.943, 6.634], [0.157, 7.94, 5.412], [6.974, 6.236, 6.131], [0.514, 10.405, 12.927], [3.081, 1.675, 10.006], [9.718, 2.428, 10.814], [1.915, 0.639, 7.87], [9.534, 1.0, 6.078], [1.792, 3.168, 7.999], [2.84, 7.321, 5.495], [8.152, 7.243, 8.693], [7.395, 0.229, 8.296], [2.162, 9.77, 5.609], [4.149, 7.168, 7.796], [7.429, 4.682, 5.813], [3.195, 5.057, 6.579], [1.643, 8.293, 5.992], [3.592, 10.295, 11.927], [4.844, 6.9, 10.241], [9.048, 9.944, 5.81], [7.467, 2.858, 7.726], [7.256, 4.62, 12.932], [4.691, 2.037, 12.156], [6.089, 9.908, 17.091], [4.41, 3.12, 7.723], [1.981, 0.748, 6.224], [4.163, 1.03, 11.019], [0.575, 2.066, 9.994], [5.704, 8.935, 8.711], [4.232, 3.762, 20.929], [7.337, 3.072, 6.118], [9.196, 7.953, 7.664], [1.437, 8.235, 7.589], [0.51, 9.286, 11.729], [2.766, 10.558, 14.967], [0.723, 6.489, 20.575], [2.569, 1.048, 24.212], [0.817, 7.447, 24.637], [2.557, 5.845, 15.246], [2.573, 10.295, 22.628], [7.692, 8.902, 21.004], [6.07, 10.302, 22.625], [9.568, 1.049, 24.21], [6.07, 7.775, 22.826], [7.832, 7.69, 18.188], [6.069, 1.052, 24.209], [0.647, 5.023, 16.871], [1.217, 8.896, 17.098], [6.069, 2.525, 22.819], [1.072, 8.193, 18.924], [7.82, 8.889, 23.108], [7.82, 5.006, 24.582], [6.069, 6.301, 24.213], [0.821, 3.634, 23.11], [4.321, 5.006, 24.585], [7.91, 6.293, 16.686], [7.822, 2.103, 15.607], [9.385, 10.109, 20.517], [4.542, 9.625, 16.851], [2.406, 3.998, 18.885], [9.676, 1.667, 14.915], [0.876, 9.335, 20.86], [0.819, 5.004, 24.582], [9.57, 7.77, 22.816], [8.489, 10.322, 13.888], [7.822, 7.449, 24.635], [7.841, 4.456, 20.952], [7.82, 3.639, 23.108], [2.569, 7.767, 22.822], [6.24, 7.15, 14.305], [4.318, 8.887, 23.112], [9.723, 5.065, 20.452], [7.82, 10.257, 24.583], [0.818, 10.254, 24.579], [7.698, 0.879, 20.497], [2.57, 2.518, 22.821], [2.622, 9.535, 18.968], [4.255, 6.283, 20.609], [4.317, 7.447, 24.64], [6.02, 4.987, 17.295], [9.571, 2.52, 22.821], [3.788, 1.45, 17.765], [4.483, 9.258, 21.048], [2.687, 5.382, 17.107], [4.319, 3.638, 23.11], [4.38, 6.211, 14.697], [0.797, 3.86, 20.964], [2.502, 5.424, 20.496], [2.569, 6.298, 24.214], [6.069, 5.053, 22.627], [4.319, 2.198, 24.636], [4.321, 10.256, 24.586], [2.936, 10.486, 20.598], [7.818, 2.199, 24.634], [9.567, 10.298, 22.625], [6.535, 6.315, 18.928], [5.87, 5.099, 20.526], [9.57, 5.047, 22.624], [0.819, 2.196, 24.64], [9.459, 8.831, 18.919], [2.618, 10.362, 16.98], [4.874, 1.088, 20.086], [9.569, 6.3, 24.208], [10.319, 1.268, 19.995], [0.82, 8.884, 23.108], [2.572, 5.046, 22.629], [7.865, 3.555, 17.056], [4.624, 6.362, 16.728], [4.211, 3.956, 17.264], [5.231, 4.475, 11.183], [5.852, 3.716, 19.009], [4.083, 2.776, 18.968], [1.196, 1.483, 17.585], [6.249, 4.872, 15.299], [7.132, 8.782, 16.435], [5.618, 3.533, 12.889], [6.977, 8.689, 12.346], [0.845, 2.46, 19.068], [9.076, 4.702, 15.142], [7.324, 8.837, 14.245], [8.674, 7.527, 14.317], [3.89, 9.749, 13.741], [9.893, 3.765, 18.768], [7.731, 5.754, 14.334], [0.33, 5.77, 11.603], [5.64, 9.958, 14.297], [4.301, 4.402, 13.727], [6.62, 2.377, 14.143], [2.485, 1.846, 20.029], [9.347, 4.906, 17.132], [6.213, 10.282, 20.507], [6.469, 9.462, 18.693], [2.328, 6.631, 18.64], [9.272, 6.207, 18.705]]}, "run_times": ["melt and quench of 2 cells with the learned potential PET-MAD, 64 runs (172 atoms): 2,566 to 5,999 s each on 4 vCPUs (AMD EPYC, Intel Xeon).", "r²SCAN relaxation, 128 runs (172 atoms): 135 to 1,030 s each on 16 vCPUs (AMD EPYC, Intel Xeon).", "HSE06 single point, 4 runs (172 atoms): 442 to 1,088 s each on 16 vCPUs (AMD EPYC, Intel Xeon)."]}